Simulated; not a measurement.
{"material": "amorphous Ni₆₀Fe₃₄Cu₆", "nominal_atomic_percent": {"Cu": 6.0, "Fe": 34.0, "Ni": 60.0}, "how_its_cells_were_made": "The learned potential PET-OMat-S 1.0 cooled 6 melts of about 100 atoms (starting temperature 1600 to 1900 K) at 41 to 130 K/ps, with its pressure corrected to DFT's, to 45% of their starting temperature, and then to 300 K in a few ps. VASP, in r²SCAN at one k-point, with collinear spin from a ferromagnetic start, then relaxed each glass's atoms and volume at 0 K. So fast a quench leaves more disorder than a real glass has, and the composition may really crystallise or unmix.", "cell": "Number 1 of 4. One cell's values scatter about the glass's.", "atoms_in_the_cell": {"Cu": 6, "Fe": 34, "Ni": 60}, "structure": {"method": "A learned potential's quench, relaxed in r²SCAN by VASP.", "cubic_cell_side_angstrom": 10.422, "positions_angstrom": {"Cu": [[3.81, 6.8, 1.6], [6.47, 2.22, 6.99], [1.25, 9.88, 2.72], [2.78, 4.57, 1.62], [8.82, 5.87, 9.67], [0.68, 8.2, 4.38]], "Fe": [[9.48, 9.81, 6.33], [1.81, 0.84, 0.56], [10.07, 1.17, 1.92], [1.02, 0.37, 5.09], [5.6, 3.07, 0.06], [5.93, 1.76, 4.45], [6.76, 8.16, 8.6], [4.35, 1.81, 8.44], [3.66, 7.33, 5.42], [9.65, 8.65, 2.09], [6.38, 7.02, 1.52], [3.67, 5.02, 5.96], [8.85, 6.42, 1.74], [6.75, 1.18, 9.45], [4.79, 5.78, 3.68], [4.8, 0.36, 6.34], [5.05, 9.92, 3.94], [1.38, 2.21, 8.74], [8.37, 7.69, 4.13], [7.87, 4.19, 6.37], [1.19, 6.08, 5.73], [9.52, 8.09, 8.3], [5.61, 4.43, 7.58], [7.98, 1.28, 3.13], [4.24, 8.02, 9.72], [7.35, 5.44, 3.48], [4.38, 0.5, 0.19], [1.96, 2.01, 2.89], [9.67, 4.05, 7.94], [4.99, 6.71, 7.68], [6.04, 0.83, 1.84], [4.05, 5.28, 9.86], [1.4, 4.56, 9.54], [1.3, 7.29, 2.11]], "Ni": [[7.12, 10.34, 7.18], [3.42, 0.2, 2.35], [2.58, 8.95, 0.78], [4.2, 2.71, 6.17], [5.85, 4.05, 4.99], [10.12, 4.13, 5.37], [0.43, 0.02, 8.14], [8.22, 8.1, 0.15], [7.88, 2.35, 0.84], [8.55, 10.03, 9.02], [5.13, 9.92, 8.5], [7.24, 9.16, 2.47], [7.58, 6.07, 7.76], [0.03, 7.32, 0.06], [3.39, 3.89, 8.17], [2.49, 1.08, 6.86], [1.41, 4.18, 7.09], [1.9, 2.86, 5.22], [9.92, 1.44, 9.96], [4.9, 8.9, 1.74], [2.94, 9.56, 5.34], [5.93, 7.76, 3.89], [10.12, 6.0, 3.68], [1.12, 8.32, 6.7], [6.26, 5.9, 9.76], [5.53, 8.6, 6.23], [1.07, 4.08, 3.31], [2.42, 5.99, 3.75], [2.74, 10.41, 9.01], [2.66, 6.33, 7.83], [3.15, 8.35, 3.3], [7.21, 9.85, 4.85], [9.29, 3.77, 2.35], [8.33, 0.04, 0.88], [0.12, 9.65, 0.11], [0.94, 2.99, 0.99], [8.09, 3.33, 4.29], [10.18, 2.12, 4.1], [5.21, 4.89, 1.51], [7.42, 3.7, 8.99], [0.44, 5.28, 1.27], [0.15, 2.05, 6.62], [8.39, 1.39, 5.61], [3.51, 1.27, 4.45], [7.84, 8.12, 6.49], [6.36, 6.27, 5.71], [2.2, 6.59, 10.33], [4.23, 2.4, 1.98], [9.44, 10.05, 3.93], [6.44, 3.2, 2.6], [3.65, 3.7, 3.85], [0.31, 6.19, 8.04], [3.4, 8.64, 7.47], [9.18, 6.26, 5.96], [7.51, 4.67, 0.95], [3.15, 2.83, 10.32], [6.34, 9.44, 0.07], [1.55, 8.36, 8.98], [8.65, 1.81, 7.98], [9.53, 3.74, 10.27]]}}, "density": {"method": "The volume that VASP's r²SCAN gave after the learned potential's quench.", "known_error": "Against 31 measured amorphous metals it was 3% high on average, and its root-mean-square error in a change was 9%.", "g_per_cm3": 8.51}}